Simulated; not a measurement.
{"formula": "ErBiW2O9", "space_group": "Pnma", "property": "an insulator's quasiparticle gap, as photoemission measures it", "method": {"name": "G₀W₀, starting from the crystal as relaxed in r²SCAN", "program": "dft", "settings": {"start": "r²SCAN"}, "as_run": ["G₀W₀ from r²SCAN, by the DFT code, on the structure that r²SCAN relaxed in the DFT code, with the screening's full dependence on frequency and without spin–orbit coupling or phonons."], "by_quantity": ["band gap, least direct gap: G₀W₀ from r²SCAN"], "in_general": "One step of many-body perturbation theory corrects a starting functional's band edges for screened exchange and correlation. Excitons, phonons and spin–orbit coupling, which usually lower absorption edges, are left out. Started from r²SCAN it averaged 0.1 eV above 24 simple solids' measured gaps, and started from HSE06 0.3, scattering by 0.2. From r²SCAN, shallow filled d levels left gaps too narrow, by 1.4 eV in CuCl and 0.5 in ZnO, probably partly because our basis is incomplete. The DFT code calculates the quasiparticle levels. Our own scripts extrapolate them in plane waves and k-points, interpolate the corrections onto the crystal's denser bands, and for heavy atoms may estimate spin–orbit coupling from its effect in r²SCAN.", "caveats": ["Our PAW files hold the 4f electrons of Er in the core, as those of a trivalent ion, so its 4f moments and levels are left out unless a method treats that shell by name."]}, "notes": ["G₀W₀ from r²SCAN, by the DFT code, on the structure that r²SCAN relaxed in the DFT code, with the screening's full dependence on frequency and without spin–orbit coupling or phonons."], "caution": "Some of these results are doubtful; see the notes after them.", "values": {"band_gap_by_G₀W₀_from_r²SCAN_in_eV": 4.73, "least_direct_gap_by_G₀W₀_from_r²SCAN_in_eV": 4.9, "excess_of_the_least_direct_gap_over_the_band_gap_by_G₀W₀_from_r²SCAN_in_eV": 0.17}, "structure": {"cell": {"a": 31.866, "b": 5.627, "c": 3.935}, "sites": [["Er", "4c", 0.1678, 0.25, 0.2371], ["Bi", "4c", 0.0277, 0.25, 0.7872], ["W", "4c", 0.2937, 0.25, 0.2957], ["W", "4c", 0.4199, 0.25, 0.7906], ["O", "4c", 0.2387, 0.25, 0.229], ["O", "4c", 0.2975, 0.25, 0.7482], ["O", "4c", 0.426, 0.25, 0.2453], ["O", "8d", 0.0292, 0.5213, 0.2383], ["O", "8d", 0.1141, 0.5012, 0.2366], ["O", "8d", 0.1788, 0.0283, 0.7326]], "relaxed_in": "r²SCAN", "starting_structure": "a calculated one from the Materials Project"}, "notes_on_the_results": {"notes": ["Band gap by G₀W₀: 4.73 eV, indirect, from the zone-boundary point k = (0, 0.5, 0.5) to a point near k = (0, 0, 0.38). The least direct gap is 4.90 eV, at the zone-boundary point k = (0, 0, 0.5). In r²SCAN the conduction-band bottom lies elsewhere, at Γ. G₀W₀ puts the band there 0.08 eV above its own bottom. Here k is in the reciprocal axes of the conventional cell.", "In r²SCAN, G₀W₀'s two edge states lie 3.51 eV apart. With bare exact exchange in place of r²SCAN's exchange and correlation they would lie 12.3 eV apart, so screening takes back 7.6 eV. The quasiparticles' weights Z are 0.76 at the top and 0.81 at the bottom.", "Convergence: 12 k-points, with the screening and the empty bands cut off at 100 eV, give an unconverged 4.44 eV. Extrapolating the mesh, from 6 and 12 points, changes that by +0.05 eV. Extrapolating the basis, by runs with harder PAW files and cutoffs of up to 260 eV on a coarser mesh, and by a remainder that is fitted to higher cutoffs in small cells, changes it by +0.24 eV. An edge lies between the mesh's points, where the correction is interpolated. The numerical error is about ±0.12 eV, mostly from interpolating between the mesh's k-points.", "The 4f electrons of Er are held in the core, so this is the gap between the other bands, and any 4f level inside it is missed. There is no harder PAW file with that core, so every run has the usual one for Er. Spin–orbit coupling on Bi and W can narrow the gap by tenths of an eV or more where their p or d states form a band edge, above all a degenerate one, and any change that the coupling has been found to make in this crystal's gap by another method is a guide to how much."], "on_the_method": {"caveats": ["An edge lies between the mesh's points, where the correction is interpolated. The numerical error is about ±0.12 eV, mostly from interpolating between the mesh's k-points."], "uncertainty_of_the_calculation": {"band gap": "0.12 eV"}}}, "run_times": {"this_calculation": ["G₀W₀@r²SCAN quasiparticle energies with their ground state, 3 runs (52 atoms): from 31 s (2 k-points, 1,818 bands, 100 eV screening cutoff) to 4.8 min (6 k-points, 1,818 bands, 100 eV screening cutoff) on 16 vCPUs, summing to 9.1 min.", "G₀W₀@r²SCAN quasiparticle energies with their ground state, 3 runs (52 atoms): from 2.5 min (2 k-points, 3,684 bands, 165 eV screening cutoff) to 7.8 min (2 k-points, 7,005 bands, 260 eV screening cutoff) on 60 vCPUs, summing to 15 min.", "r²SCAN single point with band energies (52 atoms, 20 k-points, bands at 5 k-points): 18 s on 16 vCPUs (Intel Xeon).", "Together these used 18 vCPU-hours."]}}